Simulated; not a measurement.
{"formula": "CaRu3O12", "space_group": "R3c", "property": "relaxed structure and formation energy", "method": {"name": "r²SCAN", "program": "dft", "known_error": "On oxides and halides in our tests, it missed measured formation enthalpies by 0.07 eV per atom and volumes by 1% on average. Its competing phases and elements may have used any of our builds. Put on one zero, their energies agreed within 0.13 meV per atom in nine of ten, but about one magnetic run in fifty ended in another state."}, "notes": ["The hull is built from a list of measured and predicted phases of these elements, in the same method. Most of those were relaxed by a learned potential and then loosely by DFT, which in a few left the potential's cell as it was.", "In our tests the cohesive energies of 22 transition metals missed by 0.4 eV per atom on average, and a compound carries its elements' errors in proportion.", "The states at the Fermi level are averaged over about 0.1 eV.", "A label such as O1 counts that element's sites, in the structure's order.", "The formation energy is relative to fcc Ca, hcp Ru and O₂ molecules.", "Our list of phases has no other structure of this formula, so none was compared.", "Without a U, r²SCAN can turn an insulating oxide or halide with moments into a metal.", "r²SCAN can give a metal moments that are too large, or that the real one lacks, and can choose the wrong order."], "structure": {"cell": {"a": 9.501, "c": 22.873}, "sites": [["Ca", "6a", 0, 0, 0], ["Ru", "18b", 0.0457, 0.3056, 0.3717], ["O", "18b", 0.0398, 0.2067, 0.4357], ["O", "18b", 0.1322, 0.4279, 0.7101], ["O", "18b", 0.161, 0.4873, 0.9824], ["O", "18b", 0.2073, 0.1084, 0.6907]], "relaxed_in": "r²SCAN", "before_relaxation": {"source": "a calculated one from the Alexandria database", "space_group": "R3c", "cell": {"a": 9.79, "c": 24.442}, "sites": [["Ca", "6a", 0, 0, 0], ["Ru", "18b", 0.0291, 0.2989, 0.3801], ["O", "18b", 0.0195, 0.1988, 0.4409], ["O", "18b", 0.1374, 0.4493, 0.7146], ["O", "18b", 0.1603, 0.486, 0.9925], ["O", "18b", 0.2064, 0.0867, 0.7056]]}}, "values": {"formation_energy_eV_per_atom": -1.03, "energy_above_hull_meV_per_atom": 134, "cohesive_energy_eV_per_atom": 4.47, "band_gap_eV": 0.0, "states_at_fermi_level_per_eV_per_atom": 0.49, "unenhanced_sommerfeld_coefficient_mJ_per_K2_per_mol_of_atoms": 1.16, "density_g_per_cm3": 2.98, "volume_Å3_per_atom": 18.63, "magnetic_order": "ferromagnetic", "kind_of_order_is_decided_in_this_method": true, "net_moment_μB_per_formula_unit": 2.0, "dimensions_of_bonding": 3, "is_polar": true, "nearest_neighbours_Å": {"Ru–O": 1.68, "Ca–O": 2.33}, "neighbours": {"Ca": "6 O at 2.33 Å [CaO₆ octahedron, angles 84 to 103°]", "Ru": "4 O (1 at 1.68, 1 at 1.69 and 2 at 1.73 Å) [RuO₄ tetrahedron]", "O1": "1 Ru at 1.73 Å and 1 Ca at 2.33 Å", "O2": "1 Ru at 1.73 Å and 1 Ca at 2.33 Å", "O3": "1 Ru at 1.69 Å", "O4": "1 Ru at 1.68 Å"}, "shortest_distances_of_other_pairs_Å": {"Ca–Ru": 3.84}, "lowest_mixture_of_other_formulas": [{"formula": "CaRu2O6", "space_group": "Pnma", "share_of_atoms": 0.562, "formation_energy_eV_per_atom": -1.658, "structure_is_by_analogy": true}, {"formula": "O2", "space_group": "C2/m", "share_of_atoms": 0.219, "formation_energy_eV_per_atom": -0.028, "structure_is_from": "the Materials Project"}, {"formula": "Ru2O5", "space_group": "C2/c", "share_of_atoms": 0.219, "formation_energy_eV_per_atom": -1.031, "structure_is_from": "Alexandria"}], "energy_above_that_mixture_meV_per_atom": 134}, "notes_on_the_results": {"notes": ["DFT reaches this structure both by itself and after a learned potential has taken the relaxation's first steps. No distortion of lower symmetry was looked for, except any that an order of spins or orbitals brings, so the crystal may be unstable against one.", "Through its 6 O, Ca shares corners with 6 Ru. Through its 4 O, Ru shares corners with 2 Ca.", "Any gap is under 0.05 eV. Its Fermi level lies about 0.3 eV above a gap of about 2.4 eV, with 4 electrons between them for every 32 atoms."]}, "run_times": {"relaxation_and_ground_state": ["The learned potential PET-MAD, first guess at the structure, which DFT may not use (32 atoms): 13 s on 4 vCPUs (Intel Xeon).", "r²SCAN single point, 3 runs (32 atoms): from 13 s (3×3×3 k-mesh, light settings) to 36 s (16 k-points, spin-polarised) on 4 vCPUs (AMD EPYC), summing to 81 s.", "r²SCAN single point, 8 runs (spin-polarised): from 15 s (32 atoms, 3×3×3 k-mesh, light settings) to 55 s (32 atoms, 196 k-points) on 16 vCPUs (AMD EPYC), summing to 3.5 min.", "r²SCAN relaxation, 6 runs (spin-polarised): from 20 s (32 atoms, 3×3×3 k-mesh, 2 steps) to 1.8 min (64 atoms, 98 k-points, 2 steps) on 16 vCPUs (AMD EPYC), summing to 7.5 min.", "r²SCAN single point with band energies, 2 runs (32 atoms, 196 k-points, spin-polarised): 59 s (bands at 3 k-points) and 1.7 min (bands at 60 k-points) on 16 vCPUs (AMD EPYC).", "Together these used 3.8 vCPU-hours."]}}